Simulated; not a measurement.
{"formula": "Ag3BiF7", "space_group": "Cm", "property": "effective masses", "method": {"name": "r²SCAN without spin–orbit coupling or phonons, as the bare bands' conductivity masses, averaged over each edge's carriers at 300 K", "program": "The DFT code and BoltzTraP2 26.3.1", "known_error": "We have no test on magnets or on bands as narrow as its electrons' and holes', whose masses depend strongly on the functional, and whose real carriers often hop as small polarons."}, "notes": ["A carrier's mass is the harmonic mean over directions.", "The distance to the next band is the least at one k-point, among the states within 0.1 eV of the edge.", "Spin–orbit coupling on its heavy atoms can change the masses markedly.", "The moments are held in their order, which a real crystal may have lost at 300 K. Another order, even of nearly the same energy, can halve or double a heavy mass.", "Values are capped at 50 mₑ. A heavier mass is only rough, and the interpolation's noise can make it far too light.", "The remaining notes are on the crystal's structure and ground state.", "r²SCAN can choose the wrong magnetic order, or give one to a crystal that really has none."], "caution": "Some of these results are doubtful; see the notes after them.", "structure": {"cell": {"a": 7.962, "b": 7.844, "c": 6.838, "beta": 126.21}, "sites": [["Ag", "2a", 0, 0, 0], ["Ag", "4b", 0.0131, 0.2405, 0.5023], ["Bi", "2a", 0.5306, 0, 0.9719], ["F", "2a", 0.2182, 0, 0.8634], ["F", "2a", 0.5811, 0, 0.6328], ["F", "2a", 0.9181, 0, 0.2888], ["F", "4b", 0.0873, 0.2947, 0.2296], ["F", "4b", 0.4001, 0.2482, 0.7408]], "relaxed_in": "r²SCAN", "starting_structure": "a calculated one from the Alexandria database"}, "values": {"electron_mass_mₑ": 17, "electron_masses_by_direction_mₑ": {"along b": 9.1, "along a": 17, "normal to the ab plane": "over 50"}, "electron_density_of_states_mass_mₑ": 16, "effective_density_of_conduction_states_at_300_K_per_cm3": 1.6e+21, "distance_to_the_next_conduction_band_of_its_spin_eV": 2.99, "hole_mass_mₑ": "over 50", "hole_masses_by_direction_mₑ": {"along b": 30, "at 8° from a": "over 50", "at 8° from the normal to the ab plane": "over 50"}, "hole_density_of_states_mass_mₑ": 19, "effective_density_of_valence_states_at_300_K_per_cm3": 2.2e+21, "distance_to_the_next_valence_band_of_its_spin_eV": 0.17}, "ground_state": {"method": "r²SCAN", "program": "dft", "energy_above_hull_meV_per_atom": 39, "magnetic_order": "antiferromagnetic", "kind_of_order_is_decided_in_this_method": false}, "notes_on_the_results": {"notes": ["Electrons: 9.06 mₑ along b, 16.7 along a and 560 normal to the ab plane, with a harmonic mean of 17.4. Their density-of-states mass, with all bands and valleys, is 16.2 mₑ. At the edge's own wavevector, the next band of its spin lies 3.64 eV higher. Among the states within 0.1 eV of the edge, that vertical distance falls to about 2.99 eV.", "Holes: 29.7 mₑ along b, 52 at 8° from a and 330 at 8° from the normal to the ab plane, with a harmonic mean of 54. Their density-of-states mass, with all bands and valleys, is 19.5 mₑ. At the edge's own wavevector, the next band of its spin lies 0.23 eV lower. Among the states within 0.1 eV of the edge, that vertical distance falls to about 0.17 eV.", "The gap of these bands, 0.38 eV, is well under HSE06's, 0.77, so their edges may be other states than the real ones, or have other shapes.", "The magnetic cell is twice as large as the crystal's primitive cell. That folds the bands, so the next band can be the same one, brought from another wavevector.", "The remaining notes are on the crystal's structure and ground state.", "The magnetic order is undecided, since the lowest states are too close to rank with confidence.", "The gap depends on the order: in r²SCAN and on the same k-points, another state, with a net moment of 1.0 μB per formula unit, has a gap that is 0.18 eV narrower.", "Without a U, the gap in r²SCAN of a compound with moments on an open d shell can be several times too narrow."]}, "run_times": {"this_property": ["r²SCAN single point with band energies, 5 runs (22 atoms, 120 k-points, spin-polarised): from 24 s (bands at 2 k-points) to 4.9 min (bands at 320 k-points) on 16 vCPUs, summing to 10 min.", "BoltzTraP2, band interpolation and Boltzmann transport (22 atoms, 14 bands, 242 irreducible k-points): 5 s on 4 vCPUs (AMD EPYC).", "Together these used 2.8 vCPU-hours."]}}